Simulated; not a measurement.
{"formula": "Ca3Au2Zn9", "space_group": "Immm", "property": "orbital make-up of the electronic states", "method": {"name": "r²SCAN, with Löwdin's projections of the states", "program": "our DFT code", "known_error": "In our tests on 61 crystals, our DFT code and VASP agreed within 0.05 eV on a centre and 1 point on a share nine times in ten, but another choice of orbitals often changes a share by 10 to 60% of itself, and typically moves a centre by 0.1 eV, or by 0.3 for an early metal's d and 0.7 for a metal's p."}, "notes": ["Our DFT code projects the states on free atoms' orbitals, made orthogonal by Löwdin's method, and our own script averages over energy, so counts and shares are approximate.", "A shell's centre is the mean energy of the middle 80% of its filled states, over all its element's atoms, and its marks are the means around their 10% and 90% points. Its count includes its share of the bonds, so a formally empty shell has one too.", "In our tests against measurement (in arXiv:1505.05245 and arXiv:2007.11150), r²SCAN put the d states of Zn and Cd 1.6 to 3.2 eV too high.", "Energies are from the Fermi level, and states are counted down to −12 eV, or −17 for Zn 3d. A shell may have gaps between its marks, so its centre is a mean and needn't be a level. Weight in a distant band can pull a mark far out, and the centre too.", "Densities of states are of both spins, and are converged to about 5%, except beside narrow peaks and in dips. Those at the Fermi level are averaged over about 0.1 eV, so beside a steep edge they take in its tail.", "The empty d shell of Ca is projected on for the shares, and not for the counts.", "The d shell of Ca is wide enough to take in part of the neighbours' states, so its weight at the Fermi level can be too high.", "These states are calculated without spin–orbit coupling, which would split Au 5d."], "caution": "Some of these results are doubtful; see the notes after them.", "structure": {"cell": {"a": 4.356, "b": 8.946, "c": 13.183}, "sites": [["Ca", "2a", 0, 0, 0], ["Ca", "4i", 0, 0, 0.3051], ["Au", "4h", 0, 0.2084, 0.5], ["Zn", "2d", 0.5, 0, 0.5], ["Zn", "8l", 0, 0.2829, 0.1295], ["Zn", "8l", 0, 0.3562, 0.3263]], "relaxed_in": "r²SCAN", "starting_structure": "a calculated one from the Alexandria database"}, "values": {"filled_shells": {"Au 5d": {"electrons_per_atom": 9.8, "centre_eV": -4.93, "lower_mark_eV": -6.4, "upper_mark_eV": -3.9}, "Zn 3d": {"electrons_per_atom": 10.0, "centre_eV": -7.53, "lower_mark_eV": -8.0, "upper_mark_eV": -7.0}}, "states_at_the_fermi_level_per_eV_per_atom": 0.36, "mean_states_per_eV_per_atom_in_ranges_from_the_fermi_level": {"−1.5 to 0 eV": 0.36, "−0.3 to 0 eV": 0.39, "0 to 0.3 eV": 0.34, "0 to 1.5 eV": 0.36}, "shares_at_the_fermi_level_percent": {"Ca 3d": 31, "Au 5d": 2, "Zn 3d": 1, "the rest": 65}, "states_at_the_fermi_level_per_eV_per_atom_of_its_element": {"Ca 3d": 0.52, "Au 5d": 0.06, "Zn 3d": 0.006}}, "ground_state": {"method": "r²SCAN", "program": "our DFT code", "energy_above_hull_meV_per_atom": 46, "magnetic_order": "none"}, "notes_on_the_results": {"notes": ["Within 1.5 eV of the Fermi level the density of states, per eV and atom and averaged over about 0.1 eV, is highest (0.44) at +1.20 eV. Within 1.5 eV of the Fermi level it is lowest (0.29) at −1.45 eV.", "The rest of the states lies in shells that aren't named, such as most elements' outer s, or in no orbital, as between the atoms. At the Fermi level it is so large that the named shells are a poor description. Most metals' empty p shells aren't projected on, so their neighbours' counts and shares take in part of that weight."]}, "run_times": {"this_property": ["Our DFT code, r²SCAN single point with density of states, 2 runs (14 atoms, 9×9×9 k-mesh, 17×17×17 k-mesh for the density of states): 1.7 to 2.0 min each on 16 vCPUs (AMD EPYC).", "Of these, the runs added for the analysis of the shells (methods run: r²SCAN) used 33 vCPU-minutes.", "Of these, the runs added for the analysis of the Fermi level (methods run: r²SCAN) used 27 vCPU-minutes.", "A calculation may also rest on runs that weren't added for it."]}}